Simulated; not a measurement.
{"material": "amorphous Si₆₈H₁₄O₁₀N₈ at 2.371 g/cm³", "nominal_atomic_percent": {"H": 14.0, "N": 8.0, "O": 10.0, "Si": 68.0}, "how_its_cells_were_made": "Learned potentials (NEPs) cooled 6 melts of about 110 atoms (starting temperature 2600 to 3400 K) at 5.7 to 480 K/ps, at the stated density. Of several coolings of each, the amorphous one of lowest energy was annealed by the learned potential PET-MAD. The amorphous ones were 5 from NEP89 and 1 from the NEP fitted to PBEsol. VASP, in r²SCAN+rVV10 without spin, then relaxed each glass's atoms at 0 K. Springs hindered gas molecules from forming while it was hot, and O from bonding to C or H. The density is an input. So fast a quench leaves far more dangling bonds than a real film has, and the composition may really crystallise or unmix.", "cell": "Number 5 of 6. One cell's values scatter about the glass's.", "atoms_in_the_cell": {"H": 15, "N": 9, "O": 11, "Si": 74}, "structure": {"method": "A learned potential's quench, last relaxed in r²SCAN+rVV10 by our DFT code.", "cubic_cell_side_angstrom": 11.882, "positions_angstrom": {"H": [[3.75, 4.16, 3.82], [3.27, 2.77, 0.44], [1.02, 1.62, 3.51], [3.9, 6.59, 8.67], [5.93, 5.64, 7.77], [1.18, 2.03, 0.98], [7.76, 3.77, 8.9], [5.01, 7.74, 7.05], [7.47, 7.53, 3.11], [8.25, 10.02, 1.76], [10.25, 2.66, 3.09], [3.14, 2.07, 4.04], [7.21, 5.06, 6.5], [4.1, 5.0, 6.06], [11.39, 0.82, 1.51]], "N": [[5.35, 1.02, 3.39], [2.66, 3.64, 8.01], [8.08, 5.18, 4.03], [9.4, 11.72, 2.86], [1.34, 1.11, 10.41], [5.37, 6.23, 4.12], [1.32, 5.33, 9.77], [1.71, 9.67, 3.08], [6.02, 3.51, 4.91]], "O": [[1.73, 6.13, 7.32], [11.88, 4.17, 7.65], [1.82, 3.04, 5.54], [11.09, 8.58, 2.89], [7.16, 9.22, 7.99], [7.8, 1.86, 3.92], [1.13, 1.45, 7.55], [6.99, 8.73, 5.5], [3.59, 1.43, 6.59], [6.56, 5.57, 1.83], [4.03, 10.22, 1.94]], "Si": [[6.69, 3.12, 0.09], [9.79, 5.45, 3.74], [6.21, 0.11, 2.12], [5.0, 1.72, 9.47], [10.12, 6.94, 0.49], [8.81, 2.47, 0.82], [2.27, 11.73, 11.33], [0.27, 7.95, 11.68], [11.86, 6.43, 10.0], [8.95, 1.01, 10.89], [11.09, 5.18, 1.73], [3.11, 10.65, 3.27], [0.23, 9.07, 7.13], [0.99, 2.99, 4.13], [4.5, 7.69, 3.61], [6.56, 0.31, 6.46], [9.87, 9.18, 5.51], [4.75, 4.71, 4.76], [11.67, 10.79, 5.52], [1.18, 10.36, 8.77], [10.72, 11.39, 1.8], [2.19, 4.32, 10.94], [1.82, 7.45, 6.38], [1.39, 4.85, 2.77], [10.17, 10.8, 11.43], [5.49, 5.1, 0.68], [5.06, 5.7, 8.97], [9.37, 2.67, 6.0], [9.98, 5.27, 10.73], [3.05, 5.18, 1.06], [0.88, 2.47, 11.46], [10.72, 3.51, 0.11], [3.49, 10.34, 8.31], [7.81, 10.28, 9.1], [10.38, 3.52, 7.89], [5.58, 1.03, 11.78], [8.54, 0.24, 7.88], [8.27, 1.11, 2.52], [3.83, 8.61, 6.8], [6.29, 1.83, 4.61], [9.73, 0.28, 5.93], [1.08, 6.63, 4.33], [7.08, 9.62, 0.94], [6.62, 10.3, 4.98], [6.41, 10.88, 10.93], [5.04, 8.89, 1.68], [7.98, 8.45, 6.79], [8.84, 4.99, 8.78], [10.24, 1.5, 9.05], [6.9, 6.18, 3.29], [8.0, 7.79, 11.66], [1.41, 4.81, 8.15], [10.62, 7.77, 8.45], [3.46, 1.33, 0.82], [0.56, 0.69, 8.88], [9.38, 8.98, 10.17], [2.31, 2.37, 6.92], [2.24, 7.98, 2.9], [7.59, 4.18, 5.38], [4.2, 8.21, 11.5], [3.63, 1.04, 3.13], [9.17, 6.51, 7.06], [10.66, 3.42, 4.32], [2.32, 7.36, 0.7], [10.78, 7.5, 4.16], [7.18, 2.33, 9.84], [3.82, 3.72, 9.34], [0.54, 10.17, 11.03], [4.5, 0.45, 7.58], [4.12, 10.31, 10.52], [5.93, 6.7, 10.9], [4.43, 9.66, 4.85], [0.03, 9.99, 3.23], [8.82, 10.85, 4.26]]}}, "density": {"method": "It's an input.", "g_per_cm3": 2.37}, "pressure": {"method": "The static pressure at that density, in r²SCAN+rVV10 by our DFT code.", "known_error": "It was within 1.5 GPa of VASP's in 19 films. It depends on the quench, and isn't a prediction of a deposited film's stress.", "gpa": 2.8}, "thermal_conductivity": {"method": "Calculated by the harmonic theory of Allen and Feldman, in r²SCAN+rVV10 without spin, by our plane-wave PAW DFT code. That relaxed the cell's atoms again at its volume, to 0.003 eV/Å, and found its force constants by perturbation theory, at 500 eV and the k-point (¼, ¼, ¼). They were interpolated to 4×4×4 wavevectors. The long-ranged forces of the Born charges are left out in this cell, where the filled and empty levels at that k-point, which may be a defect's, lie within 0.5 eV, and the levels there are smeared by 0.05 eV. A mode's diffusivity sums its couplings to the others by the heat flux, and we gave that sum's delta function a Gaussian's standard deviation of 1.2 meV, which is four spacings of the lower half of the modes. The modes have Bose–Einstein statistics, and the structure is frozen at every temperature. Anharmonicity, the long free paths of sound waves, any electrons' heat and a film's interfaces are left out.", "known_error": "It failed its check, and can read far too low. For 17 films of silicon nitride, silicon and carbon at room temperature, it gave a median 0.7 of the measured value, and 0.4 to 1.0 for eight in ten. It told them apart no better than one constant does. Hydrogenated silicon came out at a third of the measured value, and a bulk diamond-like carbon at under a tenth. Three carbon films read 0.8 to 1.5 at room temperature, and 0.4 to 0.9 at 100 K.", "cautions": ["Some of these results are doubtful; see the notes after them."], "at_300_k_w_per_m_k": 0.658, "along_x_y_and_z_at_300_k_w_per_m_k": [0.707, 0.678, 0.589], "by_temperature_w_per_m_k": {"100 K": 0.389, "150 K": 0.513, "200 K": 0.586, "250 K": 0.63, "300 K": 0.658, "400 K": 0.69, "500 K": 0.707, "600 K": 0.716}, "notes_on_the_results": {"cautions": ["In this cell, halving or doubling the Gaussian changes the value at 100 K by 10%."]}}, "run_times": ["r²SCAN+rVV10 relaxation, perturbation theory and Allen–Feldman sums in our DFT code (109 atoms): 989 s on 16 vCPUs (AMD EPYC)."]}